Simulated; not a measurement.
{"formula": "TiPdCu4", "space_group": "F-43m", "property": "Bader charges", "method": {"name": "r²SCAN, with Bader's analysis of the density", "program": "our DFT code", "known_error": "In our tests on over 100 crystals, our DFT code's and VASP's mean charges of an element differed by 0.01 e in the median, and by about 0.3 e at most, in perchlorates, where our DFT code's match a calculation with all the electrons."}, "notes": ["A Bader charge is not an oxidation state: in a salt it's usually smaller, and in an alloy it also counts how the atoms share the space.", "Our own script averages the atoms' charges, and gives any maximum of the density on a bond between two like atoms of a non-metal or metalloid to those atoms.", "Electrons between the atoms, as in an electride, count as an atom's unless the density has a maximum there."], "structure": {"cell": {"a": 6.734}, "sites": [["Ti", "4a", 0, 0, 0], ["Pd", "4c", 0.25, 0.25, 0.25], ["Cu", "16e", 0.6248, 0.6248, 0.6248]], "relaxed_in": "r²SCAN", "starting_structure": "a calculated one from the Alexandria database"}, "values": {"mean_charges_e": {"Ti": 1.51, "Pd": -0.64, "Cu": -0.22}, "mean_basin_volumes_Å3": {"Ti": 10.4, "Pd": 17.9, "Cu": 12.0}}, "ground_state": {"method": "r²SCAN", "program": "our DFT code", "energy_above_hull_meV_per_atom": 16, "magnetic_order": "none"}, "run_times": {"this_property": ["Our DFT code, r²SCAN single point with Bader charges (6 atoms, 11×11×11 k-mesh): 17 s on 4 vCPUs (AMD EPYC)."]}}